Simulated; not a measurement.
{"formula": "ZrAuIn2", "space_group": "P4/mmm", "property": "orbital make-up of the electronic states", "method": {"name": "r²SCAN, with Löwdin's projections of the states", "program": "our DFT code", "known_error": "In our tests on 61 crystals, our DFT code and VASP agreed within 0.05 eV on a centre and 1 point on a share nine times in ten, but another choice of orbitals often changes a share by 10 to 60% of itself, and typically moves a centre by 0.1 eV, or by 0.3 for an early metal's d and 0.7 for a metal's p."}, "notes": ["Our DFT code projects the states on free atoms' orbitals, made orthogonal by Löwdin's method, and our own script averages over energy, so counts and shares are approximate.", "A shell's centre is the mean energy of the middle 80% of its filled states, over all its element's atoms, and its marks are the means around their 10% and 90% points. Its count includes its share of the bonds, so a formally empty shell has one too.", "Energies are from the Fermi level, and states are counted down to −12 eV, or −17 for Zr 4d, In 5s and In 5p. A shell may have gaps between its marks, so its centre is a mean and needn't be a level. Weight in a distant band can pull a mark far out, and the centre too.", "Densities of states are of both spins, and are converged to about 5%, except beside narrow peaks and in dips. Those at the Fermi level are averaged over about 0.1 eV, so beside a steep edge they take in its tail.", "The rest of the states lies in shells that aren't named, such as most elements' outer s, or in no orbital, as between the atoms. Most metals' empty p shells aren't projected on, so their neighbours' counts and shares take in part of that weight.", "These states are calculated without spin–orbit coupling, which would split Au 5d and In 5p."], "structure": {"cell": {"a": 4.409, "c": 4.233}, "sites": [["Zr", "1a", 0, 0, 0], ["Au", "1c", 0.5, 0.5, 0], ["In", "2e", 0, 0.5, 0.5]], "relaxed_in": "r²SCAN", "starting_structure": "a calculated one from the Alexandria database"}, "values": {"filled_shells": {"Zr 4d": {"electrons_per_atom": 3.3, "centre_eV": -1.95, "lower_mark_eV": -5.8, "upper_mark_eV": -0.3}, "Au 5d": {"electrons_per_atom": 9.6, "centre_eV": -4.79, "lower_mark_eV": -5.7, "upper_mark_eV": -3.2}, "In 5s": {"electrons_per_atom": 1.1, "centre_eV": -5.98, "lower_mark_eV": -8.8, "upper_mark_eV": -2.1}, "In 5p": {"electrons_per_atom": 2.2, "centre_eV": -3.46, "lower_mark_eV": -7.4, "upper_mark_eV": -0.8}}, "states_at_the_fermi_level_per_eV_per_atom": 0.39, "mean_states_per_eV_per_atom_in_ranges_from_the_fermi_level": {"−1.5 to 0 eV": 0.57, "−0.3 to 0 eV": 0.47, "0 to 0.3 eV": 0.34, "0 to 1.5 eV": 0.37}, "shares_at_the_fermi_level_percent": {"Zr 4d": 64, "In 5p": 21, "Au 5d": 7, "In 5s": 2, "the rest": 6}, "states_at_the_fermi_level_per_eV_per_atom_of_its_element": {"Zr 4d": 1.01, "Au 5d": 0.11, "In 5s": 0.017, "In 5p": 0.16}}, "ground_state": {"method": "r²SCAN", "program": "our DFT code", "energy_above_hull_meV_per_atom": 39, "magnetic_order": "none"}, "notes_on_the_results": {"notes": ["Within 1.5 eV of the Fermi level the density of states, per eV and atom and averaged over about 0.1 eV, is highest (0.87) at the upper end of that range. Within 1.5 eV of the Fermi level it is lowest (0.21) at +1.05 eV."]}, "run_times": {"this_property": ["Our DFT code, r²SCAN single point with density of states (4 atoms, 576 k-points, 3,600-point k-mesh for the density of states): 28 s on 4 vCPUs (AMD EPYC)."]}}